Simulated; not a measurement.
{"film": "amorphous InGaZnO₄", "defect": "one H in an oxygen vacancy", "method": "Plane-wave PAW DFT in VASP 6.6.1, with the potentials In_d, Ga_d_GW, Zn, O and H, at 450 eV, in a periodic amorphous cell of about 72 metal atoms, made self-consistent at the one k-point (¼, ¼, ¼). Each run begins with a rough one in PBEsol, which in a charged cell gives a BRMIX warning, as it starts from neutral atoms. Every run is a single point at a structure that r²SCAN relaxed in our DFT code, in a cell that a learned potential had quenched. A defect's structure is a minimum from a search about one site. It needn't be the lowest there, nor its charge the stable one. The cell has one defect for about 100 O, and a uniform background cancels any charge. Its O are matched to the perfect film's by the least movement, which also names any vacant site, and a distance from the defect is from the nearest of that site and its H. r²SCAN and LAK are meta-GGAs, and HSE06 is a screened hybrid. A shift is a core electron's binding energy, as XPS sees it, less its element's mean in the perfect cell. An initial-state shift has no hole, and is that of the depth of r²SCAN's 1s level, for the metals too. A shift with the hole comes from the cost in total energy of taking an electron from one atom's O 1s, In 3d, Ga 2p or Zn 2p shell and out of the cell, while the valence electrons relax, without spin, and the atoms and the other core electrons are held. That cost less the 1s level's depth is set against its mean over eight O, or two atoms of that metal, drawn at random from the perfect cell, and the difference is added to the initial-state shift. A defect's cell is aligned with the perfect one on the levels of the half of the atoms that lie furthest from the defect. The atoms described are any hydroxyl's O, the nearest metal to any H on metal and, where electrons are trapped, the nearby metal or pair of metals whose spheres gain most s electrons in r²SCAN. Beside an H, those must also match the metals that hold the electrons in our DFT code. If that leaves no O or no metal, the most changed one is added, which is that within 4 Å whose 1s level the defect moves most, up or down. In, Ga and Zn count as bonded to O within 2.65, 2.35 and 2.5 Å, and to H within 2.45, 2.2 and 2.25, and H to O within 1.3.", "film's_making": "The film is modelled by 8 cubic, periodic and stoichiometric cells of 168 atoms, with no surface and no hydrogen of their own. A learned potential cooled each from a melt, at 10 K/ps from 1,900 to 700 K, at no pressure. r²SCAN relaxed the cells to zero pressure, though a cube keeps a shear stress of about 1 GPa, and aged them: it put a vacancy (neutral, and +2) or a proton at each O, or a hydride beside each metal atom, relaxed, undid that and relaxed again, and kept any form that was over 0.04 eV lower with no O–O or metal–metal bond. A wider search can still find lower ones. A sputtered or ALD film isn't made so, and its structure may differ.", "known_errors": "An initial-state shift can have the wrong sign beside a defect: in our first 450 or so defects, r²SCAN's hole added 0.4 to 1.0 eV at a hydroxyl, and took 0.3 to 1.0 eV from a metal with trapped electrons, 0.2 ± 0.1 from a hydride's metal and 0.1 ± 0.2 from an O beside a vacancy. Beside a charged defect that was alone, with no free carriers, the shifts would be roughly 0.2 eV higher for each positive charge and lower for each negative one, which can be 100% of them, and that isn't added. The few drawn atoms leave the zero of the shifts with a hole unsure by about 0.04 eV, or 8% of a shift of 0.5 eV. In five defects' cells, a cutoff of 600 eV or four k-points moved r²SCAN's shifts by at most 0.01 eV, or 2% of their mean size. Between gases, such shifts were within about 5% of those of PySCF with all electrons, though each metal had only two or three gases. No larger cell was tried, and no second code has repeated a film.", "lab_check": "Against hydroxyls' measured O 1s shifts in eight crystalline hydroxides and oxyhydroxides, r²SCAN's were 14% (0.16 eV) off on average, mostly too small, which passes our bar of 25%. LAK's and HSE06's were 12% off. In amorphous InGaZnO₄, ZnGa₂O₄ and ZnAl₂O₄, seven separations of O 1s from a metal's line, less the same in that metal's own oxide, were 92% (0.23 eV) off in r²SCAN, which misses that bar, though the sources themselves scatter by 0.1 to 0.3 eV. The shifts of metal–metal bonds in GaSe and InSe had the right sign and were 33% too small, but are too few for a test. No shift at a vacancy or a hydride was checked.", "series": "XPS shifts: single H atoms in oxygen vacancies in amorphous InGaZnO₄", "cell": {"name": "cell 6, site 73, from a later search", "atoms_with_no_defect": "In24 Ga24 Zn24 O96", "side_Å": 12.75, "film's_density_g/cm³": 5.84}, "charge": "−1", "hydrogen_is": "H on metal", "metals_about_the_vacant_site_in_the_perfect_film": "In3Ga", "atoms_within_4_Å_of_the_defect_or_described_below,_by_their_numbers_in_this_cell,_xyz_in_Å": "the vacant site: -0.68 -1.52 1.63; H 167: 0.00 0.00 0.00; In 0: -0.57 1.07 1.31; In 12: 0.81 -2.71 1.69; In 9: -1.12 -2.00 -0.20; Ga 32: -2.57 -1.66 2.63; O 163: -2.24 0.11 2.21; Zn 49: 1.11 2.11 -0.97; O 138: -2.14 -0.61 -1.36; O 157: -3.15 -2.13 0.90; O 159: -0.68 2.67 -0.14; O 106: 2.61 0.92 -0.56; O 93: 1.36 1.62 1.95; O 154: 2.15 -0.97 2.24; In 5: -0.79 0.07 -2.90; O 133: -1.97 -2.39 4.23; O 116: 1.05 -2.87 3.83; Ga 24: 2.91 0.34 1.16; O 84: 0.70 1.48 -2.73; O 152: 0.65 -3.12 -0.85; O 149: -0.06 -4.77 1.84; Zn 66: -2.44 2.46 -0.96; O 144: -1.99 -4.03 -0.60; Ga 41: -0.45 -3.24 4.84; O 110: 0.27 0.35 4.64; O 113: 2.43 -1.54 -2.38; Zn 65: -3.94 -0.47 0.10; In 2: 1.83 -0.97 4.41; O 98: -0.58 -2.08 -3.16; Ga 27: 1.07 -2.74 -2.61; Ga 30: -3.54 -3.91 0.38; O 139: -1.53 2.77 2.38; O 128: 2.75 -3.41 1.02; O 130: -2.34 1.63 -2.78", "about_this_form": ["A wider search in r²SCAN has since found a lower form at this site and charge.", "In r²SCAN this form's highest filled level lies over the conduction edge or within 0.3 eV of it, so in a larger cell the band may take its electrons.", "Its H is bonded as at charge +1, and metals nearby trap the two further electrons. Except in Ga-rich films with no In, such forms nearly always lie over their site's form at +1 in HSE06, even with the Fermi level at the conduction edge."], "atoms": [{"line": "O 1s of atom 84", "is": "the most changed O within 4 Å", "neighbours_(and_how_many_O_each_metal_has)": "Zn at 1.91 Å (4 O), Ga at 1.93 Å (5 O), In at 2.06 Å (5 O)", "from_the_defect_Å": 3.18, "in_the_perfect_film": "Ga at 1.89 Å (5 O), Zn at 1.90 Å (4 O), In at 2.07 Å (5 O)", "moved_from_there_Å": 0.26, "initial-state_shift_in_r²SCAN_eV": -0.46, "of_which_the_change_from_the_perfect_film_eV": 0.28, "shift_with_the_hole_eV": {"r²SCAN": -0.45, "LAK": -0.46, "HSE06": -0.49}}, {"line": "In 3d of atom 0", "is": "the nearest metal to an H on metal", "neighbours": "O at 2.11, 2.13, 2.17 and 2.23 Å; H at 1.79 Å; nearest metal Zn at 3.02 Å", "from_the_defect_Å": 1.79, "in_the_perfect_film": "O at 2.12, 2.13, 2.16, 2.21, 2.33 and 2.52 Å; nearest metal Zn at 3.05 Å", "moved_from_there_Å": 0.34, "initial-state_shift_in_r²SCAN_eV": 0.4, "of_which_the_change_from_the_perfect_film_eV": 0.04, "shift_with_the_hole_eV": {"r²SCAN": 0.23, "LAK": 0.23, "HSE06": 0.22}}, {"line": "In 3d of atom 12", "is": "a metal with a share of the trapped electrons", "neighbours": "O at 2.16, 2.17, 2.24, 2.26 and 2.57 Å; nearest metal In at 2.80 Å", "from_the_defect_Å": 1.91, "in_the_perfect_film": "O at 2.13, 2.13, 2.14, 2.19, 2.20 and 2.21 Å; nearest metal In at 3.14 Å", "moved_from_there_Å": 0.26, "s_electrons_gained_in_r²SCAN": 0.14, "initial-state_shift_in_r²SCAN_eV": -0.02, "of_which_the_change_from_the_perfect_film_eV": 0.4, "shift_with_the_hole_eV": {"r²SCAN": -0.54, "LAK": -0.56, "HSE06": -0.6}}, {"line": "In 3d of atom 9", "is": "a metal with a share of the trapped electrons", "neighbours": "O at 2.07, 2.20, 2.24 and 2.31 Å; H at 2.30 Å; nearest metal In at 2.80 Å", "from_the_defect_Å": 1.95, "in_the_perfect_film": "O at 2.05, 2.12, 2.19, 2.24, 2.26 and 2.28 Å; nearest metal Ga at 3.07 Å", "moved_from_there_Å": 0.3, "s_electrons_gained_in_r²SCAN": 0.09, "initial-state_shift_in_r²SCAN_eV": 0.35, "of_which_the_change_from_the_perfect_film_eV": 0.32, "shift_with_the_hole_eV": {"r²SCAN": -0.19, "LAK": -0.21, "HSE06": -0.22}}], "other_atoms_within_4_Å": {"columns": "the atom (and its neighbours), its distance from the defect in Å, its initial-state shift in r²SCAN, and the change in that from the perfect film, in eV", "rows": ["Ga 32 (4 O, was 5 O) 2.15 0.61 0.29", "O 163 (InGaZn, was InGaZn2) 2.33 0.54 0.17", "Zn 49 (4 O) 2.58 -0.34 0.15", "O 138 (In2Zn2, was In3) 2.61 -0.32 -0.04", "O 157 (InGa2Zn) 2.65 0.69 0.15", "O 159 (InGaZn2) 2.76 0.10 0.09", "O 106 (InGaZn) 2.83 -0.55 0.02", "O 93 (In2GaZn) 2.88 -0.02 0.04", "O 154 (In2GaZn) 2.94 -0.42 0.07", "In 5 (5 O) 3.01 0.12 0.45", "O 133 (InGa2) 3.04 0.53 0.24", "O 116 (In2GaZn) 3.11 0.52 0.14", "Ga 24 (5 O) 3.16 -0.07 0.11", "O 152 (In3Ga) 3.23 -0.35 -0.17", "O 149 (In3) 3.32 -0.62 -0.07", "Zn 66 (4 O, was 5 O) 3.60 0.16 0.32", "O 144 (In3Ga) 3.61 0.23 -0.14", "Ga 41 (4 O) 3.65 0.10 0.20", "O 110 (In2Zn) 3.66 -0.19 0.22", "O 113 (GaZn2) 3.73 -0.58 -0.04", "Zn 65 (5 O) 3.75 0.12 -0.05", "In 2 (5 O, was 6 O) 3.79 0.08 0.16", "O 98 (InGaZn, was In3GaZn) 3.83 -0.07 -0.16", "Ga 27 (4 O, was 5 O) 3.93 -0.42 -0.30", "Ga 30 (4 O) 3.94 0.17 0.01", "O 139 (InGa2Zn, was InGa2Zn2) 3.96 0.09 0.18", "O 128 (InGaZn2) 3.96 -0.23 0.04", "O 130 (InGaZn2) 3.98 0.04 0.04"]}, "initial-state_shifts_in_r²SCAN_of_the_cell's_95_O": {"mean_change_from_the_perfect_film_of_the_19_within_4_Å_eV": 0.06, "greatest_eV": {"here": 0.7, "at_the_same_sites_in_the_perfect_film": 0.78}, "number_over_+0.8_eV": {"here": 0, "at_the_same_sites_in_the_perfect_film": 0}}, "rough_addition_to_the_shifts_beside_the_defect_if_it_were_alone,_with_no_background_or_free_carriers,_as_a_point_charge_in_the_film's_calculated_static_permittivity_eV": -0.2, "mean_seconds_for_one_hole_on_16_vCPUs,_with_the_last_two_starting_from_r²SCAN's_orbitals": {"the start in PBEsol": 252, "r²SCAN": 456, "LAK": 517, "HSE06": 2706}, "run_times": ["r²SCAN ground state, with core levels and field gradients, in VASP, 2 runs (168 atoms): 497 to 635 s each on 16 vCPUs (Intel Xeon).", "single points with a core hole in r²SCAN, then LAK, then HSE06, in VASP, 4 runs (168 atoms): 3,048 to 4,640 s each on 16 vCPUs (AMD EPYC, Intel Xeon).", "LAK ground state, with core levels and field gradients, in VASP (168 atoms): 922 s on 16 vCPUs (AMD EPYC).", "HSE06 ground state, with core levels and field gradients, in VASP (168 atoms): 2,522 s on 16 vCPUs (Intel Xeon)."]}